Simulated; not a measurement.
{"material": "amorphous Si₅₇Sr₂₄Al₁₉ oxide", "nominal_atomic_percent": {"Al": 7.13, "O": 62.48, "Si": 21.39, "Sr": 9.01}, "how_its_cells_were_made": "The learned potential PET-MAD-S 1.6 cooled 6 melts of about 100 atoms (starting temperature 3900 to 4300 K) at 86 to 95 K/ps, with its pressure corrected to DFT's, to 45% of their starting temperature, and then to 300 K in a few ps. VASP, in r²SCAN+rVV10 without spin, then relaxed each glass's atoms and volume at 0 K. Springs kept the hot anions from pairing. So fast a quench leaves more disorder than a real glass has, and the composition may really crystallise or unmix.", "cell": "Number 2 of 6. One cell's values scatter about the glass's.", "atoms_in_the_cell": {"Al": 6, "O": 60, "Si": 21, "Sr": 9}, "structure": {"method": "A learned potential's quench, last relaxed in r²SCAN+rVV10 by our DFT code.", "cubic_cell_side_angstrom": 10.98, "positions_angstrom": {"Al": [[1.88, 8.34, 5.83], [6.46, 8.33, 10.0], [3.61, 3.29, 0.94], [9.14, 2.21, 8.27], [9.73, 7.09, 6.18], [4.73, 9.28, 2.32]], "O": [[4.45, 10.13, 3.81], [10.61, 8.04, 3.29], [4.71, 8.52, 9.97], [6.87, 7.37, 0.41], [9.92, 3.72, 1.31], [1.17, 10.88, 1.14], [10.1, 3.35, 4.01], [8.24, 7.16, 2.74], [1.79, 4.79, 8.26], [0.28, 7.92, 6.41], [5.67, 2.34, 6.75], [0.83, 3.98, 5.87], [9.39, 1.29, 2.56], [3.47, 8.52, 1.44], [5.99, 10.65, 6.72], [0.72, 5.48, 3.69], [7.71, 1.28, 5.39], [8.53, 9.82, 3.19], [6.22, 5.55, 2.22], [2.54, 9.96, 5.69], [0.3, 0.15, 9.73], [7.1, 1.23, 0.47], [1.25, 6.82, 1.66], [7.61, 1.42, 8.05], [8.82, 8.22, 5.17], [0.88, 2.61, 9.31], [4.81, 6.04, 7.87], [7.33, 3.3, 2.9], [2.69, 7.81, 7.44], [5.31, 3.36, 1.09], [5.04, 0.62, 9.86], [7.19, 5.19, 8.61], [5.53, 10.41, 1.33], [2.0, 0.31, 3.54], [4.86, 3.78, 4.72], [2.32, 9.38, 10.14], [3.04, 4.86, 1.6], [5.77, 7.95, 2.86], [9.46, 6.51, 7.83], [3.89, 1.27, 5.11], [9.07, 3.81, 7.54], [3.21, 3.15, 6.78], [0.8, 2.29, 2.34], [1.15, 4.88, 10.73], [3.15, 1.74, 1.56], [2.85, 5.63, 6.06], [3.28, 3.47, 10.18], [9.16, 2.44, 10.03], [2.77, 6.81, 10.59], [9.52, 5.01, 9.91], [4.46, 7.52, 5.62], [9.68, 5.56, 5.31], [10.81, 8.89, 10.82], [7.56, 4.17, 0.34], [2.05, 7.64, 4.17], [6.75, 7.78, 8.36], [7.13, 9.91, 10.28], [10.45, 1.29, 7.55], [2.12, 0.7, 7.86], [6.93, 6.24, 6.19]], "Si": [[6.64, 4.04, 1.69], [9.03, 8.34, 3.54], [4.39, 2.67, 5.76], [10.83, 4.61, 4.74], [6.77, 1.05, 6.71], [2.07, 5.81, 0.73], [2.15, 4.34, 6.73], [1.82, 3.86, 9.62], [1.82, 1.05, 2.1], [3.22, 10.88, 4.56], [6.11, 0.07, 10.92], [3.39, 8.31, 10.84], [6.81, 7.06, 1.97], [3.78, 6.77, 6.84], [9.09, 3.79, 10.91], [0.89, 7.04, 3.22], [0.79, 1.16, 8.52], [6.43, 6.35, 7.7], [10.21, 2.66, 2.5], [0.93, 10.02, 10.75], [8.83, 5.14, 8.43]], "Sr": [[5.93, 2.83, 9.57], [9.9, 0.38, 4.86], [6.83, 0.95, 2.94], [0.6, 7.28, 9.0], [3.94, 10.29, 8.12], [4.1, 5.91, 3.75], [7.48, 4.05, 5.2], [9.15, 10.91, 0.41], [6.41, 8.73, 5.38]]}}, "density": {"method": "The volume that VASP's r²SCAN+rVV10 gave after the learned potential's quench.", "known_error": "It was 4% from the measured density (root mean square) in 45 oxide glasses and dense films.", "g_per_cm3": 3.14}, "thermal_conductivity": {"method": "Calculated by the harmonic theory of Allen and Feldman, in r²SCAN+rVV10 without spin, by our plane-wave PAW DFT code. That relaxed the cell's atoms again at its volume, to 0.003 eV/Å, and found its force constants by perturbation theory, at 500 eV and Γ. They were interpolated to 4×4×4 wavevectors, with the long-ranged forces of the Born charges. A mode's diffusivity sums its couplings to the others by the heat flux, and we gave that sum's delta function a Gaussian's standard deviation of 1.4 meV, which is four spacings of the lower half of the modes. The modes have Bose–Einstein statistics, and the structure is frozen at every temperature. Anharmonicity, the long free paths of sound waves, any electrons' heat and a film's interfaces are left out.", "known_error": "It usually reads low, and it failed its check on films. For about 55 bulk oxide glasses at room temperature, it gave a median 0.8 of the measured value, and 0.65 to 1.1 for eight in ten. About a quarter of those were measured as diffusivities, which we multiplied by our own heat capacities. For 19 oxide and nitride films the median was 0.8 too, but that range was 0.5 to 1.6, and it predicted the changes between one laboratory's films no better than assuming none. In–Zn and In–Ga–Zn oxides read 0.45 to 0.75, and no oxide of Hf or Zr could be checked. Other temperatures are nearly unchecked, and the cold values can be much lower still, as Si₃N₄'s was at 100 K.", "at_300_k_w_per_m_k": 0.795, "along_x_y_and_z_at_300_k_w_per_m_k": [0.808, 0.79, 0.786], "by_temperature_w_per_m_k": {"100 K": 0.427, "150 K": 0.572, "200 K": 0.671, "250 K": 0.742, "300 K": 0.795, "400 K": 0.867, "500 K": 0.912, "600 K": 0.942}}, "dielectric_response": {"method": "Perturbation theory in r²SCAN+rVV10 by our DFT code, on a shifted 2×2×2 mesh, with the ions' part from the harmonic modes at Γ. One soft mode can dominate that part in a cell.", "known_error": "These weren't themselves checked against measurements. In 356 oxide cells both constants were a median 2% above those of a method in VASP, whose static constant erred by about 25% against measured oxides. That one was 1.6 to 1.8 times too high for five of nine films with much La or Zr, and only 0.4 to 0.6 of the four highest measured constants, those of Nb₂O₅, SrTa₂O₆, LaLuO₃ and a bismuth borate.", "electronic_dielectric_constant": 2.54, "static_dielectric_constant": 8.34, "mean_born_charges_e": {"Al": 2.68, "O": -1.73, "Si": 3.12, "Sr": 2.44}}, "run_times": ["r²SCAN+rVV10 relaxation, perturbation theory with a field and Allen–Feldman sums in our DFT code (96 atoms): 297 s on 16 vCPUs (AMD EPYC)."]}